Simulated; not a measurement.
{"formula": "BaMoO4", "space_group": "I4_1/a", "property": "the optical frequencies, with the atoms that move in each", "method": {"name": "lattice dynamics at Γ, starting from the crystal as relaxed in revPBE+D3", "program": "our DFT code", "run_in": "revPBE+D3", "as_run": ["Our DFT code calculated the vibrations at Γ by perturbation theory in revPBE+D3, for the relaxed crystal."], "in_general": "The harmonic frequencies at the zone centre of the primitive cell are calculated in the ground state's own method and magnetic order, for a metal or an insulator. They leave out the longitudinal shift, anharmonicity and the rest of the zone, so they can't show that a crystal is stable. Against 15 or more crystals' measurements, r²SCAN's and HSE06's highest frequency was typically 2 or 3% off, more if soft. Our DFT code gives the force constants, or VASP the forces on displaced atoms, from which our own scripts take them. The scripts impose the crystal's symmetry and the acoustic sum rule, and find the modes."}, "notes": ["Our DFT code calculated the vibrations at Γ by perturbation theory in revPBE+D3, for the relaxed crystal."], "values": {"lowest_optical_vibration_at_Γ_in_cm⁻¹": 77, "highest_vibration_at_Γ_without_the_longitudinal_shift_in_cm⁻¹": 880}, "structure": {"origin_choice": 2, "cell": {"a": 5.634, "c": 12.838}, "sites": [["Ba", "4a", 0, 0.25, 0.125], ["Mo", "4b", 0, 0.25, 0.625], ["O", "16f", 0.1202, 0.0164, 0.7024]], "relaxed_in": "revPBE+D3", "starting_structure": "a measured one from the Crystallography Open Database"}, "notes_on_the_results": {"notes": ["Optical vibrations at Γ in cm⁻¹, each with the element that has the largest share of its kinetic energy: 77 (×2, 74% Ba), 80 (51% Mo), 96 (×2, 60% O), 107 (×2, 42% Mo), 117 (53% Ba), 127 (71% Ba), 135 (×2, 59% O), 146 (100% O), 185 (×2, 83% O), 201 (100% O), 274 (85% O), 307 (×2, 82% O), 311 (100% O), 314 (99% O), 339 (93% O), 350 (×2, 89% O), 362 (97% O), 364 (100% O), 779 (×2, 78% O), 783 (81% O), 793 (×2, 78% O), 821 (78% O), 878 (100% O), 880 (100% O). In a polar crystal these are the transverse frequencies.", "Each element's frequency in cm⁻¹, if one of its atoms moved in every primitive cell, all in step, with the other atoms held, as a root mean square over sites and directions: Ba 94, Mo 395 and O 485. The root mean square of all the frequencies at Γ, with the three acoustic ones as zero, is 430 cm⁻¹."]}, "run_times": {"this_calculation": ["Our DFT code, revPBE+D3 DFPT Γ-point phonons with their ground state (12 atoms, 4×4×4 k-mesh): 30 s on 16 vCPUs (Intel Xeon)."]}}